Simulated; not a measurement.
{"formula": "ZrSi2", "space_group": "P6_222", "property": "orbital make-up of the electronic states", "method": {"name": "r²SCAN, with Löwdin's projections of the states", "program": "our DFT code", "known_error": "In our tests on 61 crystals, our DFT code and VASP agreed within 0.05 eV on a centre and 1 point on a share nine times in ten, but another choice of orbitals often changes a share by 10 to 60% of itself, and typically moves a centre by 0.1 eV, or by 0.3 for an early metal's d and 0.7 for a metal's p."}, "notes": ["Our DFT code projects the states on free atoms' orbitals, made orthogonal by Löwdin's method, and our own script averages over energy, so counts and shares are approximate.", "A shell's centre is the mean energy of the middle 80% of its filled states, over all its element's atoms, and its marks are the means around their 10% and 90% points. Its count includes its share of the bonds, so a formally empty shell has one too.", "Energies are from the Fermi level, and states are counted down to −17 eV. A shell may have gaps between its marks, so its centre is a mean and needn't be a level. Weight in a distant band can pull a mark far out, and the centre too.", "Densities of states are of both spins, and are converged to about 5%, except beside narrow peaks and in dips. Those at the Fermi level are averaged over about 0.1 eV, so beside a steep edge they take in its tail.", "The rest of the states lies in shells that aren't named, such as most elements' outer s, or in no orbital, as between the atoms. Most metals' empty p shells aren't projected on, so their neighbours' counts and shares take in part of that weight."], "structure": {"cell": {"a": 5.003, "c": 6.902}, "sites": [["Zr", "3c", 0.5, 0, 0], ["Si", "6i", 0.1567, 0.3134, 0]], "relaxed_in": "r²SCAN", "starting_structure": "a calculated one from the Alexandria database"}, "values": {"filled_shells": {"Zr 4d": {"electrons_per_atom": 3.3, "centre_eV": -2.08, "lower_mark_eV": -6.8, "upper_mark_eV": -0.4}, "Si 3p": {"electrons_per_atom": 2.7, "centre_eV": -3.01, "lower_mark_eV": -7.9, "upper_mark_eV": -0.7}}, "states_at_the_fermi_level_per_eV_per_atom": 0.4, "mean_states_per_eV_per_atom_in_ranges_from_the_fermi_level": {"−1.5 to 0 eV": 0.82, "−0.3 to 0 eV": 0.48, "0 to 0.3 eV": 0.34, "0 to 1.5 eV": 0.28}, "shares_at_the_fermi_level_percent": {"Zr 4d": 58, "Si 3p": 33, "the rest": 9}, "states_at_the_fermi_level_per_eV_per_atom_of_its_element": {"Zr 4d": 0.69, "Si 3p": 0.2}}, "ground_state": {"method": "r²SCAN", "program": "our DFT code", "energy_above_hull_meV_per_atom": 169, "magnetic_order": "none"}, "notes_on_the_results": {"notes": ["Within 1.5 eV of the Fermi level the density of states, per eV and atom and averaged over about 0.1 eV, is highest (1.19) at −1.00 eV. It stays above half of that from −1.78 to −0.28 eV, which reaches beyond those 1.5 eV. Within 1.5 eV of the Fermi level it is lowest (0.19) at +0.80 eV.", "The remaining notes are on the crystal's structure and ground state.", "The crystal lies 169 meV per atom above another structure of this formula, a measured one (COD 1532424) in space group Cmcm."]}, "run_times": {"this_property": ["Our DFT code, r²SCAN single point with density of states (9 atoms, 320 k-points, 2,250-point k-mesh for the density of states): 36 s on 4 vCPUs (AMD EPYC)."]}}